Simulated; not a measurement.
{"formula": "Zr3N4", "space_group": "I-43d", "property": "point defect", "of": {"defect": "Nb on Zr's site"}, "method": {"name": "r²SCAN supercell at one k-point, searched from several starting structures in PBEsol, relaxed in VASP, given its energies by single points in our DFT code, corrected for its size, and set against HSE06's band edges", "program": "VASP 6.6.1 for the supercells' structures, with our DFT code for their energies, our DFT code for the band edges and the permittivity, and pydefect 0.10.1 for the correction", "known_error": "Twenty donors' levels were 0.15 eV from measured ones on average, but the seven deeper than 0.1 eV were 0.4 off and the worst 1.4; formation energies were 0.5 eV off for Schottky and Frenkel pairs, nearly all in halides, and a like calculation of neutral oxygen vacancies was 0.8 eV off. All those tests but the oxygen vacancies' had VASP's energies for the supercells, and not our DFT code's. The cells weren't relaxed again in our DFT code, which would usually change the energies only slightly."}, "notes": ["Only the nearest neighbours are listed, so longer bonds may be left out.", "The remaining notes are on the crystal's structure and ground state.", "The measured crystal that matches it was made under high pressure, and may be only metastable at normal pressure.", "A real form can lie above another if it is made at high pressure or temperature. DFT can also misrank two forms, as r²SCAN puts rutile above anatase, and hcp Co above bcc."], "caution": "Some of these results are doubtful; see the notes after them.", "values": {"host_band_gap_eV": 1.56, "stable_charges": [1, 0], "transition_levels": [{"charges": "+1/0", "above_valence_band_eV": 1.56, "below_conduction_band_eV": 0.0, "kind": "shallow donor"}], "formation_energy_with_fermi_level_at_valence_band_top_eV": {"+1": -0.69, "0": 0.87}, "formation_energy_with_fermi_level_in_mid_gap_eV": 0.09, "growth_for_these_energies": {"chemical_potentials_from_elements_at_0_K_eV": {"Nb": -2.87, "Zr": -4.15}, "in_equilibrium_with": ["the phases into which the crystal would decompose, in its place", "solid Zr₄N₅ from OQMD", "solid Nb₃N₅ from the Materials Project"]}}, "structure": {"cell": {"a": 6.776}, "sites": [["Zr", "12a", 0.375, 0, 0.25], ["N", "16c", 0.0647, 0.0647, 0.0647]], "relaxed_in": "r²SCAN", "starting_structure": "a measured one from the Crystallography Open Database"}, "ground_state": {"method": "r²SCAN", "program": "our DFT code", "energy_above_hull_meV_per_atom": 61, "magnetic_order": "none"}, "notes_on_the_results": {"notes": ["Charges from +1 to −3 were calculated, in a supercell of 56 atoms whose images lie 9.6 Å apart. There, at one mean-value k-point, away from Γ, VASP relaxed 18 defect structures with PBEsol, and then, with r²SCAN, the best at each charge that the defect held. A relaxation stops, often at its first step in the second functional, once it is predicted to gain under 4 meV more in the first or 8 meV in the second, and that gain is counted. One that runs out of steps may have up to 50 meV left. The size correction (after Kumagai and Oba) uses a static permittivity of 44.", "Aligned by the mean electrostatic potential, HSE06's valence-band top lies 0.44 eV below r²SCAN's, and its conduction-band bottom 0.12 eV above r²SCAN's, whose gap is 1.01 eV with the supercell's settings. Unless it is said below, a deep level stays put while those edges move, so its depth changes by that edge's shift.", "The formation energies and levels are from single points in our DFT code with r²SCAN, at the same k-point, on the structures that VASP relaxed: the perfect cell's and the defect's at charges of +1, 0, −1, −2 and −3. The elements' energies are our DFT code's too, as the chemical potentials are. The structures, the spins, the orbitals that decide which states count and the band masses are VASP's. So are r²SCAN's own gap and band edges above.", "The level (+1/0) is shallow: no deeper state of its electron was found by a search that began in PBEsol, and a hydrogen-like model with a calculated band mass of 0.43 free-electron masses binds it by under 0.01 eV.", "At a charge of +1, it has 8 N at 2.14 to 2.46 Å, where Zr had 8 N at 2.22 to 2.49 Å.", "By these energies the crystal can't form from N₂ at 1000 K and 1 bar (−1.03 eV for N), so, of the growths that its competing phases allow, the one that needs the least of that gas is taken, whether or not it is the best. These energies put the crystal 32 meV per atom above its competing phases of other formulas, so it is taken as level with them, which narrows the chemical potentials' range or fixes them.", "Where Nb has a partly filled d or f shell, its levels are less sure, since r²SCAN misplaces such a shell. At a charge of −1 the extra electrons spread widely from each of the search's usual starting structures that settled in PBEsol, whose conduction band lies too low. So four distorted starting structures were relaxed again at a k-point where that band lies 0.39 eV higher. The lowest structure that kept those electrons localised was relaxed in r²SCAN at the usual k-point, and kept them there too.", "With the Fermi level at the valence-band top, the formation energy is 2.98 eV at a charge of −1, 5.26 eV at −2 and 7.08 eV at −3. By these runs those charges are never stable, and in a larger cell the defect may not keep them.", "With the Fermi level less than 0.69 eV above the valence-band top its energy is below zero, so it would form until it had pushed the Fermi level back.", "The remaining notes are on the crystal's structure and ground state.", "The crystal lies 61 meV per atom above another structure of this formula, one from the Materials Project in space group Pnma.", "At its size, the gap in r²SCAN is typically 20 to 40% too narrow, by our tests, and can be under half the real one."]}, "run_times": {"this_property": ["Our DFT code, r²SCAN single point, 7 runs: from 8 s (14 atoms, 4×4×4 k-mesh) to 32 s (56 atoms, 1 k-point, spin-polarised, charged cell) on 4 vCPUs, summing to 2.4 min.", "Our DFT code, HSE06 single point with band energies (14 atoms, 5×5×5 k-mesh, bands at 1 k-point): 42 s on 16 vCPUs (AMD EPYC).", "Our DFT code, r²SCAN single point with band energies (14 atoms, 5×5×5 k-mesh, bands at 4 k-points): 7 s on 4 vCPUs (AMD EPYC).", "Our DFT code, r²SCAN DFPT Γ-point phonons, permittivity and Born charges with their ground state (14 atoms, 6×6×6 k-mesh, further k-points of its own for the field's response): 42 s on 16 vCPUs (AMD EPYC).", "pydefect, finite-size charge corrections, 20 runs: 2 to 3 s each on 4 vCPUs, summing to 51 s.", "Its runs, timed or not, include those on the perfect crystal, and any on an element, but not those behind its hull of competing phases."]}}